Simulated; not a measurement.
{"formula": "BaPdZn", "space_group": "P6_3/mmc", "property": "orbital make-up of the electronic states", "method": {"name": "r²SCAN, with Löwdin's projections of the states", "program": "our DFT code", "known_error": "In our tests on 61 crystals, our DFT code and VASP agreed within 0.05 eV on a centre and 1 point on a share nine times in ten, but another choice of orbitals often changes a share by 10 to 60% of itself, and typically moves a centre by 0.1 eV, or by 0.3 for an early metal's d and 0.7 for a metal's p."}, "notes": ["Our DFT code projects the states on free atoms' orbitals, made orthogonal by Löwdin's method, and our own script averages over energy, so counts and shares are approximate.", "A shell's centre is the mean energy of the middle 80% of its filled states, over all its element's atoms, and its marks are the means around their 10% and 90% points. Its count includes its share of the bonds, so a formally empty shell has one too.", "In our tests against measurement (in arXiv:1505.05245 and arXiv:2007.11150), r²SCAN put the d states of Zn and Cd 1.6 to 3.2 eV too high.", "Energies are from the Fermi level, and states are counted down to −12 eV, or −17 for Ba 5p and Zn 3d. A shell may have gaps between its marks, so its centre is a mean and needn't be a level. Weight in a distant band can pull a mark far out, and the centre too.", "Densities of states are of both spins, and are converged to about 5%, except beside narrow peaks and in dips. Those at the Fermi level are averaged over about 0.1 eV, so beside a steep edge they take in its tail.", "The empty d shell of Ba is projected on for the shares, and not for the counts.", "The d shell of Ba is wide enough to take in part of the neighbours' states, so its weight at the Fermi level can be too high.", "These states are calculated without spin–orbit coupling, which would split Ba 5p."], "caution": "Some of these results are doubtful; see the notes after them.", "values": {"filled_shells": {"Ba 5p": {"electrons_per_atom": 6.0, "centre_eV": -14.01, "lower_mark_eV": -14.2, "upper_mark_eV": -13.9}, "Pd 4d": {"electrons_per_atom": 9.7, "centre_eV": -2.93, "lower_mark_eV": -3.8, "upper_mark_eV": -2.4}, "Zn 3d": {"electrons_per_atom": 10.0, "centre_eV": -7.52, "lower_mark_eV": -7.6, "upper_mark_eV": -7.5}}, "states_at_the_fermi_level_per_eV_per_atom": 0.49, "mean_states_per_eV_per_atom_in_ranges_from_the_fermi_level": {"−1.5 to 0 eV": 0.31, "−0.3 to 0 eV": 0.27, "0 to 0.3 eV": 0.65, "0 to 1.5 eV": 0.88}, "shares_at_the_fermi_level_percent": {"Ba 5d": 44, "Pd 4d": 8, "the rest": 47}, "states_at_the_fermi_level_per_eV_per_atom_of_its_element": {"Ba 5d": 0.65, "Pd 4d": 0.12, "Zn 3d": 0.005}}, "structure": {"cell": {"a": 4.467, "c": 9.248}, "sites": [["Ba", "2a", 0, 0, 0], ["Pd", "2c", "1/3", "2/3", 0.25], ["Zn", "2d", "1/3", "2/3", 0.75]], "relaxed_in": "r²SCAN", "starting_structure": "a calculated one from the Open Quantum Materials Database"}, "ground_state": {"method": "r²SCAN", "program": "our DFT code", "energy_above_hull_meV_per_atom": 0, "magnetic_order": "none"}, "notes_on_the_results": {"notes": ["Within 1.5 eV of the Fermi level the density of states, per eV and atom and averaged over about 0.1 eV, is highest (1.34) at +1.35 eV. Within 1.5 eV of the Fermi level it is lowest (0.20) at −0.25 eV.", "The rest of the states lies in shells that aren't named, such as most elements' outer s, or in no orbital, as between the atoms. At the Fermi level it is so large that the named shells are a poor description. Most metals' empty p shells aren't projected on, so their neighbours' counts and shares take in part of that weight."]}, "run_times": {"this_property": ["Our DFT code, r²SCAN single point with density of states, 2 runs (6 atoms, 324 k-points, 2,023-point k-mesh for the density of states): 26 to 33 s each on 4 vCPUs (AMD EPYC).", "Of these, the runs added for the analysis of the shells (methods run: r²SCAN) used 1.7 vCPU-minutes.", "Of these, the runs added for the analysis of the Fermi level (methods run: r²SCAN) used 2.2 vCPU-minutes.", "A calculation may also rest on runs that weren't added for it."]}}